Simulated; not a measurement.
{"film": "amorphous In–Ga oxide (In:Ga = 1:2)", "defect": "one added H", "series": "Added H atoms in amorphous In–Ga oxide (In:Ga = 1:2), from site to site", "method": "Plane-wave PAW DFT in our DFT code, at the one k-point (¼, ¼, ¼) and at the film's own fixed lattice. r²SCAN found the structures, with the middle of a smooth cutoff at 330 eV in the searches and then at 540 eV. HSE06, DD-PBE0 and HISS are single points at those structures, at 510 eV. DD-PBE0 has 1/ε∞ = 0.284 of exact exchange, by the film's calculated ε∞, and HISS is a double range-separated hybrid. An even number of electrons was relaxed without spin, and then tested for a lower magnetic state in r²SCAN, but in the hybrids only at saddles with a narrow gap. \"HSE06, relaxed\" is no single point, but has each structure converged again in HSE06. At each charge DFT relaxed starting structures about the site, and for a full shell that stayed there a learned potential proposed more. The lowest form at the site was taken, which needn't be the lowest in the cell. Where hops were searched, it then settled, step by step, into any lower minimum that it reaches with its electrons kept, either over less than 0.2 eV or, if that minimum is no hop away, by a way no higher than its lowest hop. Values are for the settled form unless they say otherwise. H was searched throughout one sphere, of radius 3.5 Å about an O, so its forms lie at different places. At +1 it's a hydroxyl. At −1 it was searched as H⁻ on metal, and separately as a hydroxyl beside two electrons that metals trap within 4.2 Å of the H, and a level takes the lower of those in each method unless it says otherwise. That second search mostly began by drawing two metals together as the O between them made way. It had no learned potential, hops or settling, so how fast its form arises is unknown, and charge 0 wasn't started from it. A formation energy has the Fermi level at the conduction edge, counts O from ½O₂ and H from ½H₂ at rest, and has Kumagai and Oba's correction for a charge's images. A level (q/q′) is the Fermi level at which those charges tie. Levels are counted from the same method's conduction edge in the perfect cell, with its atoms at rest, so a negative one is in the gap and a positive one in the band. That edge is at Γ, from a 2×2×2 mesh. Electrons that spread over more than a quarter of the atoms are the band's, and give no value. Atoms' shares and charges, lengths and harmonic wavenumbers are r²SCAN's. A free energy adds the ideal gas and three modes for each atom that comes or goes, and no other change in the film's vibrations or edges. To see whether the glass itself had relaxed, each full shell's form was undone, with any missing O put back in the best of up to 25 holes. A form one hop away wasn't, and may include such a gain. It's the end of one of the lowest few hops, and others may end lower. In, Ga and Zn count as bonded to O within 2.65, 2.35 and 2.5 Å, and to H within 2.45, 2.2 and 2.25. A bond to O is broken or made if it passes that by 0.15 Å on both sides. Coordinates are in Å from the O, the vacant site, the H or the middle of two H.", "film's_making": "The film is modelled by 8 cubic, periodic and stoichiometric cells of 180 atoms, with no surface and no hydrogen of their own. A learned potential cooled each from a melt, at 10 K/ps from 1,900 to 700 K, at no pressure. r²SCAN relaxed the cells to zero pressure, though a cube keeps a shear stress of about 1 GPa, and aged them: it put a vacancy (neutral, and +2) or a proton at each O, or a hydride beside each metal atom, relaxed, undid that and relaxed again, and kept any form that was over 0.04 eV lower with no O–O or metal–metal bond. A wider search can still find lower ones. A sputtered or ALD film isn't made so, and its structure may differ.", "known_errors": "At 34 sites r²SCAN's search was repeated with twice the effort and another seed. Of their 60 forms, 49 kept their energy within 0.05 eV. Seven came out lower, by up to 0.4 eV (about 30% of r²SCAN's gap), and four higher, by up to 0.75. Forms in five compositions were relaxed again in cells eight times as large, in r²SCAN at the lower cutoff and with no new search. Some bare vacancies then gave their electrons to the band, and fell by 0.4 to 1.5 eV (30% of r²SCAN's gap or more), so the small cell can hold forms that a film wouldn't. They were all three neutral ones whose filled level lay within 0.3 eV of the conduction edge, three of 13 from there to 0.7, and seven of nine at +1 within 0.6, but none of 13 deeper forms. With electrons kept at the defect, 39 levels moved by 0.05 eV (root mean square; 4% of that gap), and 81 formation energies by 0.06, but 20 others, in which more than five atoms move over 0.5 Å, by 0.18 (15%). At the same structures, 16 r²SCAN levels differed in VASP by 0.04 eV, and 40 formation energies by 0.07 (root mean squares; 3 and 5% of the gap). From each method's conduction edge, 29 levels lay on average 0.57 eV higher in r²SCAN than in the RPA with G₀W₀'s edge, and 0.40 higher in HSE06 (19 and 14% of G₀W₀'s gap). DD-PBE0's and HISS's differed from the RPA's by 2 and 5% of it (root mean squares), though their gaps are 17% wider. Those tests were made before the hydroxyl was searched at −1. With about twice the starts its energy stayed within 0.05 eV at 17 of 24 sites, fell at six, by up to 0.3 eV (about 25% of r²SCAN's gap), and rose at one, by 0.4. A site then also starts from the whole cell's other minima, which lowered about one in eight, by a median of 0.3 eV and up to 1.2. Others may be missed by as much. In cells eight times as large, 20 forms with two electrons trapped beside one H were relaxed again too. Five of the nine whose filled level lay over r²SCAN's conduction edge or within 0.3 eV of it gave them to the band, but none of 11 deeper ones. With their electrons kept, their levels moved by 0.05 eV (root mean square; 3% of r²SCAN's gap). With the hydroxyl, 13 r²SCAN levels differed in VASP by 0.02 eV (2% of the gap), and 11 lay on average 0.57 eV over the RPA's, HSE06's 0.36 over, DD-PBE0's 0.04 under and HISS's 0.06 over (19, 12, 1 and 2% of G₀W₀'s gap). The correction for images puts its whole charge at the H, which by a model of two point charges lowers its level by about 0.02 eV.", "lab_check": "We found no measured thermodynamic level or formation energy of this defect in an amorphous film, so those and their trends with composition are unchecked. r²SCAN and HSE06 make H a shallow donor in crystalline ZnO, In₂O₃ and β-Ga₂O₃, as H or muonium is observed to be, while DD-PBE0 and HISS put its (+1/−1) level 0.3 eV under β-Ga₂O₃'s conduction edge. In dense amorphous InGaZnO₄ each method makes the lowest H⁺ stabler than the lowest H⁻ up to the conduction edge, in all eight cells, and in HSE06 no neutral atom was stable at any of 58 sites, as measured carriers and muons imply. A hydroxyl beside two trapped electrons, which was searched after that check, is stabler than the cell's lowest H⁺ at the edge in one of them in DD-PBE0 and HISS, and in none in r²SCAN or HSE06. With no bar set, H⁻'s filled level there (at the 50 or so sites where it stood out from the valence band) was on average 27% shallower in HSE06 than a measured state that grows with H but may be OH's, and 3 to 6% deeper in HISS and DD-PBE0. Five of hydrogen's harmonic wavenumbers in crystalline ZnO and In₂O₃ were 5.3% from measured ones in r²SCAN (root mean square, with the stretches' anharmonicity taken out), which just misses our bar of 5%. HSE06's gap of amorphous InGaZnO₄ is 21% under measured ones, and DD-PBE0's and HISS's are 8 to 9% over.", "cell": {"atoms": "In24 Ga48 O108", "side_Å": 12.97, "film's_density_g/cm³": 5.82}, "site": "cell 3, site 121, an O that was chosen at random, apart from its cell's others", "cell's_gap_eV": {"r²SCAN": 1.88, "HSE06": 2.96, "DD-PBE0": 3.99, "HISS": 3.95, "HSE06, relaxed": 3.03}, "calculated_static_permittivity_in_the_correction": 12.8, "charges": [{"charge": "+1", "starting_structures": "59, of which 8 went to another place or bonding", "hydrogen_is": "a hydroxyl", "hydrogen": [{"nearest_O_Å": 0.98, "next_O_Å": 1.79, "between_those_O_Å": 2.7, "nearest_O's_metals": "Ga at 1.88 Å (4 O), In at 2.21 Å (6 O)", "Bader_charge_e": 0.63}], "from_the_chosen_site_Å": 2.06, "film's_change": {"furthest_move": "Ga by 1.28 Å", "move_over_0.5_Å": "1 Ga and 1 O", "bonds_broken": "1 Ga–O", "bonds_made": "2 Ga–O"}, "atoms_within_3.5_Å_xyz": "H 0.00 0.00 0.00; O 0.35 0.66 0.64; O 0.09 -1.52 -0.93; O -1.83 0.24 -0.89; Ga -1.08 1.74 1.22; Ga -0.33 -2.53 0.54; In 2.18 1.46 -0.31; Ga -1.03 -0.88 -2.29; O 2.76 -0.52 -0.57; O 0.59 -2.12 2.10; O -2.14 -1.99 0.93; O -2.60 0.77 1.74; Ga 1.97 -0.89 2.43; Ga -3.26 -0.42 0.25; In 1.99 -2.18 -1.59; O 1.11 3.28 -0.07", "H's_wavenumbers_cm⁻¹": [3429, 1062, 780], "formation_energy_eV": {"r²SCAN": -0.56, "HSE06": -0.42, "DD-PBE0": -0.01, "HISS": -0.13, "HSE06, relaxed": -0.41}, "of_which_the_images'_correction_in_r²SCAN_eV": 0.11, "to_add_for_a_free_energy_eV": {"for its H, against 0.05 bar of H₂": {"100 °C": 0.44}}}, {"charge": "0", "searched_without": "any start from the hydroxyl beside trapped electrons, which with one electron may be a form too, and the lowest", "starting_structures": "2, of which 2 gave electrons to the conduction band", "no_form": "r²SCAN found none here, and the hybrids weren't tried."}, {"charge": "−1", "searched_as": "H⁻ on metal", "starting_structures": "45, of which 6 went to another place or bonding and 6 gave electrons to the conduction band", "hydrogen_is": "H on metal", "hydrogen": [{"nearest_O_Å": 2.463, "its_metals": "In at 1.81 Å (5 O), Ga at 1.89 Å (4 O)", "Bader_charge_e": -0.48}], "from_the_chosen_site_Å": 3.38, "film's_change": {"furthest_move": "O by 0.61 Å", "move_over_0.5_Å": "1 O"}, "atoms_within_3.5_Å_xyz": "H 0.00 0.00 0.00; In -0.83 -1.32 0.93; Ga -0.99 1.23 -1.04; O -0.42 2.41 0.26; O 0.31 0.87 -2.32; O -0.20 0.27 2.59; Ga 1.59 0.04 2.08; O -2.40 0.07 -1.17; O -0.90 -2.36 -0.92; In 2.05 1.32 -1.20; O 2.59 0.64 0.72; O 1.23 -1.75 1.87; O -2.77 -0.67 1.42; O 2.46 -0.60 -1.99; Ga -1.94 -1.47 -2.15; In -0.80 2.27 2.34", "H's_wavenumbers_cm⁻¹": [1578, 914, 778], "highest_filled_Kohn–Sham_level_with_over_8%_on_H,_where_near_or_over_the_valence_edge_eV": {"r²SCAN": -1.58, "HSE06": -2.5, "DD-PBE0": -3.5, "HISS": -3.38, "HSE06, relaxed": -2.52}, "formation_energy_eV": {"r²SCAN": 0.86, "HSE06": 0.71, "DD-PBE0": 0.26, "HISS": 0.32, "HSE06, relaxed": 0.67}, "of_which_the_images'_correction_in_r²SCAN_eV": 0.11, "to_add_for_a_free_energy_eV": {"for its H, against 0.05 bar of H₂": {"100 °C": 0.32, "250 °C": 0.44}}}, {"charge": "−1", "searched_as": "a hydroxyl beside two trapped electrons", "starting_structures": "99, of which 27 gave electrons to the conduction band, 21 went to another place or bonding and 6 trapped their charge elsewhere in the film", "hydrogen_is": "a hydroxyl", "hydrogen": [{"nearest_O_Å": 0.985, "next_O_Å": 1.82, "between_those_O_Å": 2.77, "nearest_O's_metals": "Ga at 1.95 Å (5 O), In at 2.21 Å (5 O)", "Bader_charge_e": 0.6}], "trapped_electrons": {"of_the_highest_filled_level": "In with 4 O has 26% (and gains 0.74 e), In with 5 O has 15% (and gains 0.35 e)", "closest_of_those_metals": "In–In at 2.78 Å, against 3.15 in the perfect film"}, "from_the_chosen_site_Å": 3.02, "film's_change": {"furthest_move": "O by 1.99 Å", "move_over_0.5_Å": "3 O", "bonds_broken": "1 In–O", "bonds_made": "1 In–O and 1 Ga–O"}, "atoms_within_3.5_Å_xyz": "H 0.00 0.00 0.00; O 0.71 0.60 -0.31; O -1.56 -0.95 0.03; O 0.46 -0.77 2.15; Ga -0.23 2.30 -0.48; Ga -0.70 -2.12 -1.29; In 2.33 0.23 1.15; O -1.15 1.99 1.27; Ga -0.79 0.55 2.56; O -1.16 1.55 -1.98; O 0.30 -2.90 0.09; In -2.69 0.12 -1.41; Ga -0.06 -2.50 1.83; O 1.01 -2.16 -2.34; O -1.75 -1.23 -2.66; Ga 2.14 -0.75 -2.60; O 2.93 -1.73 0.63", "H's_wavenumbers_cm⁻¹": [3336, 1111, 904], "trapped_electrons'_Kohn–Sham_level_eV": {"r²SCAN": -0.55, "HSE06": -1.16, "DD-PBE0": -2.07, "HISS": -1.7, "HSE06, relaxed": -1.23}, "formation_energy_eV": {"r²SCAN": 0.69, "HSE06": 0.4, "DD-PBE0": -0.03, "HISS": 0.09, "HSE06, relaxed": 0.37}, "of_which_the_images'_correction_in_r²SCAN_eV": 0.08, "to_add_for_a_free_energy_eV": {"for its H, against 0.05 bar of H₂": {"100 °C": 0.45}}, "relaxed_at_+1,_in_r²SCAN_at_the_lower_cutoff": {"over_the_form_given_at_+1_eV": 0.94, "film's_furthest_atom_from_its_first_place_Å": 0.43}}], "level_(+1/−1)_from_the_conduction_edge_eV": {"r²SCAN": 0.62, "HSE06": 0.41, "DD-PBE0": -0.01, "HISS": 0.11, "HSE06, relaxed": 0.39}, "that_level_with_each_form_at_−1_eV": {"searched as H⁻ on metal": {"r²SCAN": 0.71, "HSE06": 0.57, "DD-PBE0": 0.14, "HISS": 0.23, "HSE06, relaxed": 0.54}, "searched as a hydroxyl beside two trapped electrons": {"r²SCAN": 0.62, "HSE06": 0.41, "DD-PBE0": -0.01, "HISS": 0.11, "HSE06, relaxed": 0.39}}, "stable_charge_at_the_conduction_edge,_before_any_hop": {"r²SCAN": "+1", "HSE06": "+1", "DD-PBE0": "−1", "HISS": "+1", "HSE06, relaxed": "+1"}, "those_methods_agree_on_it": false, "notes": ["At charge +1, the film doesn't go back once the defect is undone, but in r²SCAN stays 0.48 eV over where it began."], "note_on_the_runs": "A run of rough relaxations has up to four, with the time of all and the steps of the longest.", "run_times": ["rough r²SCAN relaxations of a search, in our DFT code, 30 runs (180 to 181 atoms): 50 to 672 s each on 8 vCPUs (AMD EPYC, Intel Xeon).", "relaxations with a learned potential, and not DFT, 2 runs (181 atoms): 7 to 8 s each on one shared H100.", "rough r²SCAN relaxations of a search, in our DFT code, 31 runs (180 to 181 atoms): 93 to 2,507 s each on 4 vCPUs (AMD EPYC, Intel Xeon).", "r²SCAN relaxation and single point, in our DFT code, 5 runs (180 to 181 atoms): 154 to 272 s each on 8 vCPUs (AMD EPYC).", "single points in HSE06, DD-PBE0, HISS, with the search for lower states, in our DFT code, 2 runs (181 atoms): 49 to 55 s each on one H100.", "HSE06 relaxation and single point, in our DFT code, 2 runs (181 atoms): 30 s each on one H100.", "r²SCAN force constants by finite differences, in our DFT code, 3 runs (181 atoms): 214 to 373 s each on 8 vCPUs (AMD EPYC).", "single points in HSE06, DD-PBE0, HISS, with the search for lower states, in our DFT code (181 atoms): 743 s on 16 vCPUs (AMD EPYC).", "HSE06 relaxation and single point, in our DFT code (181 atoms): 446 s on 16 vCPUs (AMD EPYC).", "the molecule H₂ in each method, in our DFT code (2 atoms): 43 s on one H200.", "single points in HSE06, DD-PBE0, HISS, with the search for lower states, in our DFT code (180 atoms): 37 s on one H200.", "HSE06 relaxation and single point, in our DFT code (180 atoms): 19 s on one H200.", "single points in r²SCAN, HSE06, DD-PBE0, HISS, with the search for lower states, in our DFT code (180 atoms): 122 s on one H200.", "single points in HSE06, with the search for lower states, in our DFT code (180 atoms): 35 s on one H200."]}